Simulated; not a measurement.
{"formula": "Mg3ReH7", "space_group": "P6_3/mmc", "property": "spin–orbit splittings at the band edges", "method": {"name": "r²SCAN with spin–orbit coupling", "program": "dft", "known_error": "In our tests on 11 semiconductors with no atom heavier than tellurium, r²SCAN's split-off energies were typically 5% under the measured ones (in Carrier and Wei, arXiv:cond-mat/0403409), while its gaps are usually too narrow, and its spin splittings have had only one test against measurement (Sakano et al., arXiv:1205.3005)."}, "notes": ["The bands, and so the gap, were made self-consistent with spin–orbit coupling, with no atom moved.", "The crystal has an inversion, which with time reversal keeps every level twofold, so no band's spins are split.", "Coordinates of k are in the reciprocal axes of the conventional cell.", "The remaining notes are on the crystal's structure and ground state.", "The gap in r²SCAN is typically 20 to 30% too narrow, by our tests."], "structure": {"cell": {"a": 4.822, "c": 10.553}, "sites": [["Mg", "2b", 0, 0, 0.25], ["Mg", "4f", "1/3", "2/3", 0.0686], ["Re", "2a", 0, 0, 0], ["H", "2c", "1/3", "2/3", 0.25], ["H", "12k", 0.1685, 0.337, 0.5981]], "relaxed_in": "r²SCAN", "starting_structure": "a calculated one from the Materials Project"}, "values": {"r²SCAN_gap_without_the_coupling_eV": 3.01, "r²SCAN_gap_with_the_coupling_eV": 2.92, "valence_top_at": "M", "conduction_bottom_at": "near k = (0.4, 0, 0)", "valence_spin_splitting_meV": 0, "valence_spin_splitting_coefficient_α_eV_Å": 0, "conduction_spin_splitting_meV": 0, "conduction_spin_splitting_coefficient_α_eV_Å": 0}, "ground_state": {"method": "r²SCAN", "program": "dft", "energy_above_hull_meV_per_atom": 0, "magnetic_order": "none"}, "notes_on_the_results": {"notes": ["Without the coupling, the valence edge at M has three levels within 135 meV. With it, the second pair of levels there lies 69 meV lower than the first, and the third 337 meV lower. The closest fit to one threefold level has a split-off energy of 287 meV. That doesn't count as a value, since without the coupling another level lies only 109 meV beyond them, and may be among those pairs.", "Without the coupling, the conduction edge isn't a threefold level that lies clear of the other bands, so it gets no split-off energy."]}, "run_times": {"this_property": ["r²SCAN+SOC single point with band energies (22 atoms, 75 k-points, with a search for the band edges over many further k-points): 7 s on 16 vCPUs (AMD EPYC)."]}}